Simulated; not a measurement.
{"formula": "Mg4FeO5", "space_group": "P-1", "property": "magnetic ground state among collinear orders", "method": {"name": "r²SCAN+U (U = 2.5 eV on Fe)", "program": "dft", "known_error": "On oxides and halides with a U in our tests, it told rightly whether a magnet has a net moment or is an antiferromagnet in 158 of 184, missed measured ordered moments by 0.3 μB on average, and gave an order to 10 of 11 that really have none. Its competing phases and elements may have used any of our builds. Put on one zero, their energies agreed within 0.13 meV per atom in nine of ten, but about one magnetic run in fifty ended in another state."}, "notes": ["The moments are spins alone, and a site's is that within a sphere whose radius is about 0.4 of its atom's shortest bond.", "A label such as O3 counts that element's sites, in the structure's order.", "The crystal's structure is within 0.1 Å of space group Immm.", "In our tests on oxides, the gap in r²SCAN with a U missed measured ones by 0.5 eV on average, and was about as often too wide as too narrow.", "With a U, an order of the d orbitals can distort a crystal far more than it really does."], "caution": "Some of these results are doubtful; see the notes after them.", "structure": {"cell": {"a": 2.99, "b": 4.23, "c": 7.914, "alpha": 105.17, "beta": 100.26, "gamma": 90.26}, "sites": [["Mg", "2i", 0.2042, 0.2018, 0.4023], ["Mg", "2i", 0.3981, 0.3965, 0.7982], ["Fe", "1a", 0, 0, 0], ["O", "1c", 0, 0.5, 0], ["O", "2i", 0.2015, 0.7006, 0.3992], ["O", "2i", 0.3845, 0.8921, 0.7909]], "relaxed_in": "r²SCAN+U (U = 2.5 eV on Fe)", "starting_structure": "a calculated one from the Materials Project"}, "values": {"magnetic_order": "antiferromagnetic", "kind_of_order_is_decided_in_this_method": true, "net_moment_μB_per_formula_unit": 0.0, "site_moments_μB": {"Fe": [3.45, -3.45], "O3": [0.08, -0.08]}, "list_of_orders": [{"order": "the ground state's order (spins opposed in none of the Fe–Fe pairs at 2.99 Å, all at 4.23 Å and all at 7.91 Å)", "energy_meV_per_magnetic_atom": -27}, {"order": "spins opposed in none of the Fe–Fe pairs at 2.99 Å, all at 4.23 Å and none at 7.91 Å", "energy_meV_per_magnetic_atom": -27}, {"order": "spins opposed in half of the Fe–Fe pairs at 2.99 Å, all at 4.23 Å and none at 7.91 Å", "energy_meV_per_magnetic_atom": -19.7}, {"order": "spins opposed in all of the Fe–Fe pairs at 2.99 Å, all at 4.23 Å and none at 7.91 Å", "energy_meV_per_magnetic_atom": -13.3}, {"order": "parallel spins", "energy_meV_per_magnetic_atom": 0}]}, "ground_state": {"method": "r²SCAN+U", "program": "dft", "energy_above_hull_meV_per_atom": 11}, "notes_on_the_results": {"notes": ["By their coarse meshes of k-points, the list's energies can be several meV off.", "The crystal's relaxation began in space group Immm with 10 atoms in the primitive cell, and didn't keep that symmetry.", "The lowest calculated mixture of competing phases rests on the fitted energy of Fe, with which that metal's compounds are usually off by 0.1 eV for each of its atoms, and seldom by over 0.3. Alloys and other metal-rich compounds of Fe are left out in r²SCAN+U, and one of them might lower the mixture.", "Spins are parallel out to 2.99 Å, and opposed in all of the Fe–Fe pairs at 4.23 Å and in all at 5.17 Å. The spins form alternating (0 1 −1) layers, 4.1 Å apart. The pairs that O bridges at over 140° are Fe–O–Fe at 4.23 Å (180°), all opposed.", "This is the lowest state found from 11 collinear starts. The list's distances and energies, per Fe, are from rougher runs with fewer k-points, on the structure relaxed from parallel spins. With the two compared states relaxed and with the full k-points, this state lies 27 meV per Fe below parallel spins. The list leaves out further states, from −13.3 up.", "The electrons with a U may settle in several states, and this is the lowest that a search found in this cell. The orbitals with a U have less symmetry than the starting structure, and the atoms were free to follow. A run that starts from free atoms' orbitals, with high parallel spins, ends instead in a metal. That lies 54 meV per atom above the lowest state that a search of the orbitals finds, with both on a starting guess that a learned potential had relaxed and DFT hadn't."]}}